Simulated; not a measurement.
{"formula": "Ga2TeSeS", "space_group": "Cc", "property": "effective masses", "method": {"name": "r²SCAN+rVV10 without spin–orbit coupling or phonons, as the bare bands' conductivity masses, averaged over each edge's carriers at 300 K", "program": "The DFT code and BoltzTraP2 26.3.1", "known_error": "In our tests against HSE06 with spin–orbit coupling, r²SCAN's mean masses were 8% off for the electrons of 12 semiconductors and 13% off for the holes of nine, which were mostly too light."}, "notes": ["A carrier's mass is the harmonic mean over directions.", "The distance to the next band is the least at one k-point, among the states within 0.1 eV of the edge.", "Spin–orbit coupling on its heavy atoms can change the masses markedly.", "Coordinates of k are in the reciprocal axes of the conventional cell.", "The remaining notes are on the crystal's structure and ground state.", "Without spin–orbit coupling, a narrow gap in r²SCAN+rVV10 of a compound of Sb, Te, Hg or Tl can be too wide as well as too narrow."], "structure": {"cell": {"a": 11.763, "b": 6.815, "c": 7.263, "beta": 119.81}, "sites": [["Ga", "4a", 0, 0.0786, 0], ["Ga", "4a", 0.1585, 0.4209, 0.4752], ["Te", "4a", 0.2207, 0.0904, 0.6556], ["Se", "4a", 0.366, 0.3959, 0.1117], ["S", "4a", 0.0358, 0.4128, 0.103]], "relaxed_in": "r²SCAN+rVV10", "starting_structure": "a calculated one from the Open Quantum Materials Database"}, "values": {"electron_mass_mₑ": 0.17, "electron_masses_by_direction_mₑ": {"at 6° from the normal to the ab plane": 0.11, "across that direction": 0.23}, "electron_density_of_states_mass_mₑ": 0.17, "effective_density_of_conduction_states_at_300_K_per_cm3": 1.7e+18, "conduction_bottom_at": "Γ", "distance_to_the_next_conduction_band_eV": 0.49, "hole_mass_mₑ": 0.7, "hole_masses_by_direction_mₑ": {"at 9° from c": 0.31, "at 9° from the normal to the bc plane": 1.6, "along b": 2.5}, "hole_density_of_states_mass_mₑ": 1.6, "effective_density_of_valence_states_at_300_K_per_cm3": 5e+19, "valence_top_at": "near k = (0, 0.19, 0)", "distance_to_the_next_valence_band_eV": 0.89}, "ground_state": {"method": "r²SCAN+rVV10", "program": "dft", "energy_above_hull_meV_per_atom": 62, "magnetic_order": "none"}, "run_times": {"this_property": ["r²SCAN+rVV10 single point with band energies, 5 runs (10 atoms, 96 k-points): from 15 s (bands at 68 k-points) to 42 s (bands at 320 k-points) on 16 vCPUs (Intel Xeon), summing to 2.7 min.", "r²SCAN+rVV10 single point with band energies (10 atoms, 96 k-points, bands at 1 k-point): 23 s on 4 vCPUs (Intel Xeon).", "BoltzTraP2, band interpolation and Boltzmann transport (10 atoms, 3 bands, 579 irreducible k-points): 5 s on 4 vCPUs (Intel Xeon).", "Together these used 45 vCPU-minutes."]}}